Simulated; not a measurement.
{"series": "Adatoms at a close-packed step of Rh(100)", "what_changes": "the adatom", "about": "These values are gathered from the members' own records, and the series may have further members that aren't given here. A pair of members is compared in the methods that have both. The methods disagree on it if two put it in opposite orders, each by more than any stated margin, and it's otherwise too close to tell if one is within that margin. Signs are counted likewise. A percentage is null where the mean size is within the margin. Agreement between methods doesn't show that they're right.", "quantities": [{"quantity": "barrier for hopping along the step's foot, in eV", "methods_and_checks": ["Plane-wave PAW in the DFT code. Sites and paths were searched on a learned potential that was corrected to each member's first method, and were converged in every semilocal one, while any hybrid's values are single points. The steps lie only four to six rows apart, and wider terraces weren't tried. That, the slab's thinness and its k-mesh can each move a small value by a large part of itself. A barrier for hopping is the highest saddle on the lowest route that was found from the adatom's lowest site to a copy of it, less that site's energy. Against 5 measured barriers along steps, r²SCAN+rVV10's median error is 35% (0.27 eV), and against 10 measured Ehrlich–Schwoebel barriers it is 0.15 eV (120% of their mean size), with 0.68 eV the worst. PBEsol's are 39% and 136%, and RPBE's 30% and 98%. Always guessing the median measured value would err by 18% and 0.05 eV (44%), so both miss our marks. It was noticed afterwards that one measured descent probably counts from a trap at the step's brink. Counted so, r²SCAN+rVV10's median error falls to 0.10 eV (85%), which still misses. Real steps have kinks, at which descent can be easier."], "members": [{"member": "Mg", "note": "Its own record lists a doubt.", "PBEsol": 0.347, "r²SCAN+rVV10": 0.37, "RPBE": 0.331}, {"member": "Al", "note": "Its own record lists a doubt.", "PBEsol": 0.665, "r²SCAN+rVV10": 0.69, "RPBE": 0.627}, {"member": "Ti", "note": "Its own record lists a doubt.", "PBEsol": 0.679, "r²SCAN+rVV10": 0.689, "RPBE": 0.645}, {"member": "Cr", "note": "Its own record lists a doubt.", "PBEsol": 0.656, "r²SCAN+rVV10": 0.483, "RPBE": 0.512}, {"member": "Mn", "note": "Its own record lists a doubt.", "PBEsol": 0.535, "r²SCAN+rVV10": 0.466, "RPBE": 0.443}, {"member": "Fe", "note": "Its own record lists a doubt.", "PBEsol": 0.73, "r²SCAN+rVV10": 0.666, "RPBE": 0.622}, {"member": "Co", "note": "Its own record lists a doubt.", "PBEsol": 0.779, "r²SCAN+rVV10": 0.603, "RPBE": 0.653}, {"member": "Ni", "note": "Its own record lists a doubt.", "PBEsol": 0.707, "r²SCAN+rVV10": 0.675, "RPBE": 0.595}, {"member": "Cu", "note": "Its own record lists a doubt.", "PBEsol": 0.533, "r²SCAN+rVV10": 0.527, "RPBE": 0.427}, {"member": "Zn", "note": "Its own record lists a doubt.", "PBEsol": 0.497, "r²SCAN+rVV10": 0.512, "RPBE": 0.404}, {"member": "Zr", "note": "Its own record lists a doubt.", "PBEsol": 0.567, "r²SCAN+rVV10": 0.574, "RPBE": 0.537}, {"member": "Nb", "note": "Its own record lists a doubt.", "PBEsol": 0.84, "r²SCAN+rVV10": 0.846, "RPBE": 0.785}, {"member": "Mo", "note": "Its own record lists a doubt.", "PBEsol": 1.0, "r²SCAN+rVV10": 0.993, "RPBE": 0.925}, {"member": "Ru", "note": "Its own record lists a doubt.", "PBEsol": 0.942, "r²SCAN+rVV10": 0.789, "RPBE": 0.795}, {"member": "Rh", "note": "Its own record lists a doubt.", "PBEsol": 0.806, "r²SCAN+rVV10": 0.764, "RPBE": 0.691}, {"member": "Pd", "note": "Its own record lists a doubt.", "PBEsol": 0.558, "r²SCAN+rVV10": 0.528, "RPBE": 0.438}, {"member": "Ag", "note": "Its own record lists a doubt.", "PBEsol": 0.332, "r²SCAN+rVV10": 0.313, "RPBE": 0.232}, {"member": "In", "note": "Its own record lists a doubt.", "PBEsol": 0.398, "r²SCAN+rVV10": 0.41, "RPBE": 0.317}, {"member": "Sn", "note": "Its own record lists a doubt.", "PBEsol": 0.512, "r²SCAN+rVV10": 0.536, "RPBE": 0.446}, {"member": "Sb", "note": "Its own record lists a doubt.", "PBEsol": 0.614, "r²SCAN+rVV10": 0.632, "RPBE": 0.555}, {"member": "Hf", "note": "Its own record lists a doubt.", "PBEsol": 0.636, "r²SCAN+rVV10": 0.658, "RPBE": 0.598}, {"member": "Ta", "note": "Its own record lists a doubt.", "PBEsol": 0.893, "r²SCAN+rVV10": 0.905, "RPBE": 0.832}, {"member": "W", "note": "Its own record lists a doubt, and the adatom is only metastable on the surface.", "PBEsol": 1.061, "r²SCAN+rVV10": 1.06, "RPBE": 0.974}, {"member": "Ir", "note": "Its own record lists a doubt.", "PBEsol": 0.95, "r²SCAN+rVV10": 0.918, "RPBE": 0.84}, {"member": "Pt", "note": "Its own record lists a doubt.", "PBEsol": 0.71, "r²SCAN+rVV10": 0.675, "RPBE": 0.591}, {"member": "Au", "note": "Its own record lists a doubt.", "PBEsol": 0.418, "r²SCAN+rVV10": 0.39, "RPBE": 0.299}, {"member": "Bi", "note": "Its own record lists a doubt.", "PBEsol": 0.504, "r²SCAN+rVV10": 0.522, "RPBE": 0.448}], "agreement": {"margin": 0.02, "all methods": {"on_each_member's_sign": {"agree": 27, "disagree": 0}, "on_each_pair's_order": {"agree": 296, "disagree": 27, "too_close_to_tell": 28}}, "r²SCAN+rVV10 against PBEsol": {"on_each_member's_sign": {"agree": 27, "disagree": 0}, "on_each_pair's_order": {"agree": 299, "disagree": 21, "too_close_to_tell": 31}, "mean_difference": -0.025, "mean_absolute_difference_as_percent_of_the_mean_size": 5.9, "mean_absolute_difference_in_changes_between_members_as_percent_of_their_mean_size": 25.1}, "RPBE against PBEsol": {"on_each_member's_sign": {"agree": 27, "disagree": 0}, "on_each_pair's_order": {"agree": 313, "disagree": 10, "too_close_to_tell": 28}, "mean_difference": -0.0854, "mean_absolute_difference_as_percent_of_the_mean_size": 12.9, "mean_absolute_difference_in_changes_between_members_as_percent_of_their_mean_size": 18.3}}}, {"quantity": "Ehrlich–Schwoebel barrier, by a hop, in eV", "methods_and_checks": ["Plane-wave PAW in the DFT code. Sites and paths were searched on a learned potential that was corrected to each member's first method, and were converged in every semilocal one, while any hybrid's values are single points. The steps lie only four to six rows apart, and wider terraces weren't tried. That, the slab's thinness and its k-mesh can each move a small value by a large part of itself. An Ehrlich–Schwoebel barrier is the descent's saddle less that of the terrace's hop. Against 5 measured barriers along steps, r²SCAN+rVV10's median error is 35% (0.27 eV), and against 10 measured Ehrlich–Schwoebel barriers it is 0.15 eV (120% of their mean size), with 0.68 eV the worst. PBEsol's are 39% and 136%, and RPBE's 30% and 98%. Always guessing the median measured value would err by 18% and 0.05 eV (44%), so both miss our marks. It was noticed afterwards that one measured descent probably counts from a trap at the step's brink. Counted so, r²SCAN+rVV10's median error falls to 0.10 eV (85%), which still misses. Real steps have kinks, at which descent can be easier."], "members": [{"member": "Mg", "note": "Its own record lists a doubt.", "PBEsol": 0.476, "r²SCAN+rVV10": 0.525, "RPBE": 0.407}, {"member": "Al", "note": "Its own record lists a doubt.", "PBEsol": 0.412, "r²SCAN+rVV10": 0.42, "RPBE": 0.334}, {"member": "Ti", "note": "Its own record lists a doubt.", "PBEsol": 0.806, "r²SCAN+rVV10": 0.86, "RPBE": 0.726}, {"member": "Cr", "note": "Its own record lists a doubt.", "PBEsol": 0.552, "r²SCAN+rVV10": 0.484, "RPBE": 0.4}, {"member": "Mn", "note": "Its own record lists a doubt.", "PBEsol": 0.479, "r²SCAN+rVV10": 0.507, "RPBE": 0.396}, {"member": "Fe", "note": "Its own record lists a doubt.", "PBEsol": 0.5, "r²SCAN+rVV10": 0.534, "RPBE": 0.407}, {"member": "Co", "note": "Its own record lists a doubt.", "PBEsol": 0.445, "r²SCAN+rVV10": 0.443, "RPBE": 0.322}, {"member": "Ni", "note": "Its own record lists a doubt.", "PBEsol": 0.338, "r²SCAN+rVV10": 0.405, "RPBE": 0.258}, {"member": "Cu", "note": "Its own record lists a doubt.", "PBEsol": 0.282, "r²SCAN+rVV10": 0.349, "RPBE": 0.21}, {"member": "Zn", "note": "Its own record lists a doubt.", "PBEsol": 0.268, "r²SCAN+rVV10": 0.314, "RPBE": 0.191}, {"member": "Zr", "note": "Its own record lists a doubt.", "PBEsol": 0.951, "r²SCAN+rVV10": 0.996, "RPBE": 0.842}, {"member": "Nb", "note": "Its own record lists a doubt.", "PBEsol": 1.004, "r²SCAN+rVV10": 1.05, "RPBE": 0.886}, {"member": "Mo", "note": "Its own record lists a doubt.", "PBEsol": 0.933, "r²SCAN+rVV10": 0.822, "RPBE": 0.738}, {"member": "Ru", "note": "Its own record lists a doubt.", "PBEsol": 0.6, "r²SCAN+rVV10": 0.563, "RPBE": 0.434}, {"member": "Rh", "note": "Its own record lists a doubt.", "PBEsol": 0.468, "r²SCAN+rVV10": 0.501, "RPBE": 0.348}, {"member": "Pd", "note": "Its own record lists a doubt.", "PBEsol": 0.313, "r²SCAN+rVV10": 0.372, "RPBE": 0.223}, {"member": "Ag", "note": "Its own record lists a doubt.", "PBEsol": 0.271, "r²SCAN+rVV10": 0.346, "RPBE": 0.195}, {"member": "In", "note": "Its own record lists a doubt.", "PBEsol": 0.315, "r²SCAN+rVV10": 0.35, "RPBE": 0.242}, {"member": "Sn", "note": "Its own record lists a doubt.", "PBEsol": 0.427, "r²SCAN+rVV10": 0.469, "RPBE": 0.35}, {"member": "Sb", "note": "Its own record lists a doubt.", "PBEsol": 0.422, "r²SCAN+rVV10": 0.459, "RPBE": 0.333}, {"member": "Hf", "note": "Its own record lists a doubt.", "PBEsol": 0.947, "r²SCAN+rVV10": 1.011, "RPBE": 0.834}, {"member": "Ta", "note": "Its own record lists a doubt.", "PBEsol": 0.989, "r²SCAN+rVV10": 1.051, "RPBE": 0.857}, {"member": "W", "note": "Its own record lists a doubt, and the adatom is only metastable on the surface.", "PBEsol": 0.92, "r²SCAN+rVV10": 0.851, "RPBE": 0.735}, {"member": "Ir", "note": "Its own record lists a doubt.", "PBEsol": 0.434, "r²SCAN+rVV10": 0.463, "RPBE": 0.303}, {"member": "Pt", "note": "Its own record lists a doubt.", "PBEsol": 0.234, "r²SCAN+rVV10": 0.3, "RPBE": 0.14}, {"member": "Au", "note": "Its own record lists a doubt.", "PBEsol": 0.142, "r²SCAN+rVV10": 0.208, "RPBE": 0.066}, {"member": "Bi", "note": "Its own record lists a doubt.", "PBEsol": 0.466, "r²SCAN+rVV10": 0.507, "RPBE": 0.372}], "agreement": {"margin": 0.02, "all methods": {"on_each_member's_sign": {"agree": 27, "disagree": 0}, "on_each_pair's_order": {"agree": 306, "disagree": 6, "too_close_to_tell": 39}}, "r²SCAN+rVV10 against PBEsol": {"on_each_member's_sign": {"agree": 27, "disagree": 0}, "on_each_pair's_order": {"agree": 315, "disagree": 5, "too_close_to_tell": 31}, "mean_difference": 0.0284, "mean_absolute_difference_as_percent_of_the_mean_size": 9.3, "mean_absolute_difference_in_changes_between_members_as_percent_of_their_mean_size": 16.0}, "RPBE against PBEsol": {"on_each_member's_sign": {"agree": 27, "disagree": 0}, "on_each_pair's_order": {"agree": 313, "disagree": 1, "too_close_to_tell": 37}, "mean_difference": -0.105, "mean_absolute_difference_as_percent_of_the_mean_size": 19.8, "mean_absolute_difference_in_changes_between_members_as_percent_of_their_mean_size": 13.0}}}, {"quantity": "energy at the step's foot, from the terrace, in eV", "methods_and_checks": ["Plane-wave PAW in the DFT code. Sites and paths were searched on a learned potential that was corrected to each member's first method, and were converged in every semilocal one, while any hybrid's values are single points. The steps lie only four to six rows apart, and wider terraces weren't tried. That, the slab's thinness and its k-mesh can each move a small value by a large part of itself. It is negative where the step's foot binds the adatom more strongly than the terrace does. It wasn't checked against measurements."], "members": [{"member": "Mg", "note": "Its own record lists a doubt.", "PBEsol": -0.432, "r²SCAN+rVV10": -0.417, "RPBE": -0.386}, {"member": "Al", "note": "Its own record lists a doubt.", "PBEsol": -0.427, "r²SCAN+rVV10": -0.411, "RPBE": -0.364}, {"member": "Ti", "note": "Its own record lists a doubt.", "PBEsol": -0.403, "r²SCAN+rVV10": -0.387, "RPBE": -0.339}, {"member": "Cr", "note": "Its own record lists a doubt.", "PBEsol": -0.399, "r²SCAN+rVV10": -0.45, "RPBE": -0.39}, {"member": "Mn", "note": "Its own record lists a doubt.", "PBEsol": -0.444, "r²SCAN+rVV10": -0.423, "RPBE": -0.36}, {"member": "Fe", "note": "Its own record lists a doubt.", "PBEsol": -0.372, "r²SCAN+rVV10": -0.322, "RPBE": -0.286}, {"member": "Co", "note": "Its own record lists a doubt.", "PBEsol": -0.375, "RPBE": -0.281}, {"member": "Ni", "note": "Its own record lists a doubt.", "PBEsol": -0.427, "r²SCAN+rVV10": -0.389, "RPBE": -0.312}, {"member": "Cu", "note": "Its own record lists a doubt.", "PBEsol": -0.366, "r²SCAN+rVV10": -0.351, "RPBE": -0.268}, {"member": "Zn", "note": "Its own record lists a doubt.", "PBEsol": -0.329, "r²SCAN+rVV10": -0.328, "RPBE": -0.249}, {"member": "Zr", "note": "Its own record lists a doubt.", "PBEsol": -0.526, "r²SCAN+rVV10": -0.51, "RPBE": -0.435}, {"member": "Nb", "note": "Its own record lists a doubt.", "PBEsol": -0.442, "r²SCAN+rVV10": -0.409, "RPBE": -0.341}, {"member": "Mo", "note": "Its own record lists a doubt.", "PBEsol": -0.397, "r²SCAN+rVV10": -0.347, "RPBE": -0.286}, {"member": "Ru", "note": "Its own record lists a doubt.", "PBEsol": -0.474, "r²SCAN+rVV10": -0.359, "RPBE": -0.327}, {"member": "Rh", "note": "Its own record lists a doubt.", "PBEsol": -0.486, "r²SCAN+rVV10": -0.401, "RPBE": -0.336}, {"member": "Pd", "note": "Its own record lists a doubt.", "PBEsol": -0.383, "r²SCAN+rVV10": -0.343, "RPBE": -0.241}, {"member": "Ag", "note": "Its own record lists a doubt.", "PBEsol": -0.309, "r²SCAN+rVV10": -0.299, "RPBE": -0.189}, {"member": "In", "note": "Its own record lists a doubt.", "PBEsol": -0.423, "r²SCAN+rVV10": -0.446}, {"member": "Sn", "note": "Its own record lists a doubt.", "PBEsol": -0.39, "r²SCAN+rVV10": -0.402, "RPBE": -0.289}, {"member": "Sb", "note": "Its own record lists a doubt.", "PBEsol": -0.227, "r²SCAN+rVV10": -0.213, "RPBE": -0.131}, {"member": "Hf", "note": "Its own record lists a doubt.", "PBEsol": -0.536, "r²SCAN+rVV10": -0.54, "RPBE": -0.451}, {"member": "Ta", "note": "Its own record lists a doubt.", "PBEsol": -0.476, "r²SCAN+rVV10": -0.46, "RPBE": -0.38}, {"member": "W", "note": "Its own record lists a doubt, and the adatom is only metastable on the surface.", "PBEsol": -0.444, "r²SCAN+rVV10": -0.413, "RPBE": -0.338}, {"member": "Ir", "note": "Its own record lists a doubt.", "PBEsol": -0.534, "r²SCAN+rVV10": -0.423, "RPBE": -0.368}, {"member": "Pt", "note": "Its own record lists a doubt.", "PBEsol": -0.433, "r²SCAN+rVV10": -0.383, "RPBE": -0.265}, {"member": "Au", "note": "Its own record lists a doubt.", "PBEsol": -0.298, "r²SCAN+rVV10": -0.271, "RPBE": -0.146}, {"member": "Bi", "note": "Its own record lists a doubt.", "PBEsol": -0.22, "r²SCAN+rVV10": -0.202, "RPBE": -0.124}]}, {"quantity": "adsorption energy at the step's foot, in eV", "methods_and_checks": ["Plane-wave PAW in the DFT code. Sites and paths were searched on a learned potential that was corrected to each member's first method, and were converged in every semilocal one, while any hybrid's values are single points. The steps lie only four to six rows apart, and wider terraces weren't tried. That, the slab's thinness and its k-mesh can each move a small value by a large part of itself. An adsorption energy is from the clean slab and the free atom, and is negative where the atom binds. Against 26 measured adsorption energies of metal atoms, nearly all on metals, r²SCAN+rVV10's median error is 26% (0.53 eV; always guessing the measured median gives 15%), and it binds too strongly in 21. That misses our mark of 10%."], "members": [{"member": "Mg", "note": "Its own record lists a doubt.", "PBEsol": -3.615, "r²SCAN+rVV10": -3.733, "RPBE": -2.889}, {"member": "Al", "note": "Its own record lists a doubt.", "PBEsol": -5.977, "r²SCAN+rVV10": -5.977, "RPBE": -5.046}, {"member": "Ti", "note": "Its own record lists a doubt.", "PBEsol": -8.029, "r²SCAN+rVV10": -7.188, "RPBE": -6.759}, {"member": "Cr", "note": "Its own record lists a doubt.", "PBEsol": -4.693, "r²SCAN+rVV10": -4.188, "RPBE": -3.641}, {"member": "Mn", "note": "Its own record lists a doubt.", "PBEsol": -4.966, "r²SCAN+rVV10": -4.656, "RPBE": -3.884}, {"member": "Fe", "note": "Its own record lists a doubt.", "PBEsol": -5.752, "r²SCAN+rVV10": -5.311, "RPBE": -4.465}, {"member": "Co", "note": "Its own record lists a doubt.", "PBEsol": -5.481, "r²SCAN+rVV10": -4.849, "RPBE": -4.106}, {"member": "Ni", "note": "Its own record lists a doubt.", "PBEsol": -5.332, "r²SCAN+rVV10": -4.81, "RPBE": -4.045}, {"member": "Cu", "note": "Its own record lists a doubt.", "PBEsol": -4.287, "r²SCAN+rVV10": -4.322, "RPBE": -3.259}, {"member": "Zn", "note": "Its own record lists a doubt.", "PBEsol": -2.924, "r²SCAN+rVV10": -3.056, "RPBE": -1.976}, {"member": "Zr", "note": "Its own record lists a doubt.", "PBEsol": -9.313, "r²SCAN+rVV10": -8.62, "RPBE": -7.887}, {"member": "Nb", "note": "Its own record lists a doubt.", "PBEsol": -8.908, "r²SCAN+rVV10": -8.106, "RPBE": -7.451}, {"member": "Mo", "note": "Its own record lists a doubt.", "PBEsol": -7.031, "r²SCAN+rVV10": -5.93, "RPBE": -5.506}, {"member": "Ru", "note": "Its own record lists a doubt.", "PBEsol": -6.805, "r²SCAN+rVV10": -5.917, "RPBE": -5.139}, {"member": "Rh", "note": "Its own record lists a doubt.", "PBEsol": -6.296, "r²SCAN+rVV10": -5.45, "RPBE": -4.719}, {"member": "Pd", "note": "Its own record lists a doubt.", "PBEsol": -4.635, "r²SCAN+rVV10": -4.615, "RPBE": -3.36}, {"member": "Ag", "note": "Its own record lists a doubt.", "PBEsol": -3.45, "r²SCAN+rVV10": -3.523, "RPBE": -2.43}, {"member": "In", "note": "Its own record lists a doubt.", "PBEsol": -4.693, "r²SCAN+rVV10": -4.751, "RPBE": -3.629}, {"member": "Sn", "note": "Its own record lists a doubt.", "PBEsol": -6.075, "r²SCAN+rVV10": -6.02, "RPBE": -4.922}, {"member": "Sb", "note": "Its own record lists a doubt.", "PBEsol": -6.012, "r²SCAN+rVV10": -5.801, "RPBE": -4.795}, {"member": "Hf", "note": "Its own record lists a doubt.", "PBEsol": -9.43, "r²SCAN+rVV10": -9.136, "RPBE": -7.97}, {"member": "Ta", "note": "Its own record lists a doubt.", "PBEsol": -10.055, "r²SCAN+rVV10": -9.497, "RPBE": -8.45}, {"member": "W", "note": "Its own record lists a doubt, and the adatom is only metastable on the surface.", "PBEsol": -8.79, "r²SCAN+rVV10": -7.951, "RPBE": -7.237}, {"member": "Ir", "note": "Its own record lists a doubt.", "PBEsol": -7.499, "r²SCAN+rVV10": -6.701, "RPBE": -5.775}, {"member": "Pt", "note": "Its own record lists a doubt.", "PBEsol": -6.429, "r²SCAN+rVV10": -6.145, "RPBE": -4.96}, {"member": "Au", "note": "Its own record lists a doubt.", "PBEsol": -4.146, "r²SCAN+rVV10": -4.217, "RPBE": -2.956}, {"member": "Bi", "note": "Its own record lists a doubt.", "PBEsol": -5.57, "r²SCAN+rVV10": -5.285, "RPBE": -4.37}], "agreement": {"margin": 0.02, "all methods": {"on_each_member's_sign": {"agree": 27, "disagree": 0}, "on_each_pair's_order": {"agree": 333, "disagree": 16, "too_close_to_tell": 2}}, "r²SCAN+rVV10 against PBEsol": {"on_each_member's_sign": {"agree": 27, "disagree": 0}, "on_each_pair's_order": {"agree": 335, "disagree": 14, "too_close_to_tell": 2}, "mean_difference": 0.387, "mean_absolute_difference_as_percent_of_the_mean_size": 6.9, "mean_absolute_difference_in_changes_between_members_as_percent_of_their_mean_size": 19.6}, "RPBE against PBEsol": {"on_each_member's_sign": {"agree": 27, "disagree": 0}, "on_each_pair's_order": {"agree": 344, "disagree": 6, "too_close_to_tell": 1}, "mean_difference": 1.28, "mean_absolute_difference_as_percent_of_the_mean_size": 20.8, "mean_absolute_difference_in_changes_between_members_as_percent_of_their_mean_size": 13.1}}}, {"quantity": "Ehrlich–Schwoebel barrier, by exchange, in eV", "methods_and_checks": ["Plane-wave PAW in the DFT code. Sites and paths were searched on a learned potential that was corrected to each member's first method, and were converged in every semilocal one, while any hybrid's values are single points. The steps lie only four to six rows apart, and wider terraces weren't tried. That, the slab's thinness and its k-mesh can each move a small value by a large part of itself. An Ehrlich–Schwoebel barrier is the descent's saddle less that of the terrace's hop. Against 5 measured barriers along steps, r²SCAN+rVV10's median error is 35% (0.27 eV), and against 10 measured Ehrlich–Schwoebel barriers it is 0.15 eV (120% of their mean size), with 0.68 eV the worst. PBEsol's are 39% and 136%, and RPBE's 30% and 98%. Always guessing the median measured value would err by 18% and 0.05 eV (44%), so both miss our marks. It was noticed afterwards that one measured descent probably counts from a trap at the step's brink. Counted so, r²SCAN+rVV10's median error falls to 0.10 eV (85%), which still misses. Real steps have kinks, at which descent can be easier."], "members": [{"member": "Al", "note": "Its own record lists a doubt.", "PBEsol": 0.269, "r²SCAN+rVV10": 0.156, "RPBE": 0.077}, {"member": "Ti", "note": "Its own record lists a doubt.", "PBEsol": 0.325, "r²SCAN+rVV10": 0.277, "RPBE": 0.191}, {"member": "Cr", "note": "Its own record lists a doubt.", "PBEsol": -0.095, "RPBE": 0.067}, {"member": "Mn", "note": "Its own record lists a doubt.", "PBEsol": 0.51, "r²SCAN+rVV10": 0.696, "RPBE": 0.509}, {"member": "Fe", "note": "Its own record lists a doubt.", "PBEsol": 0.266, "r²SCAN+rVV10": 0.26, "RPBE": 0.224}, {"member": "Co", "note": "Its own record lists a doubt.", "PBEsol": 0.185, "r²SCAN+rVV10": 0.305, "RPBE": 0.18}, {"member": "Ni", "note": "Its own record lists a doubt.", "PBEsol": 0.315, "r²SCAN+rVV10": 0.332, "RPBE": 0.325}, {"member": "Cu", "note": "Its own record lists a doubt.", "PBEsol": 0.793, "r²SCAN+rVV10": 0.707, "RPBE": 0.736}, {"member": "Zn", "note": "Its own record lists a doubt.", "PBEsol": 0.869, "r²SCAN+rVV10": 0.744, "RPBE": 0.772}, {"member": "Zr", "note": "Its own record lists a doubt.", "PBEsol": 0.379, "r²SCAN+rVV10": 0.361, "RPBE": 0.249}, {"member": "Nb", "note": "Its own record lists a doubt.", "PBEsol": -0.062, "r²SCAN+rVV10": -0.083, "RPBE": -0.16}, {"member": "Mo", "note": "Its own record lists a doubt.", "PBEsol": -0.41, "r²SCAN+rVV10": -0.443, "RPBE": -0.487}, {"member": "Ru", "note": "Its own record lists a doubt.", "PBEsol": -0.121, "r²SCAN+rVV10": 0.046, "RPBE": -0.064}, {"member": "Rh", "note": "Its own record lists a doubt.", "PBEsol": 0.183, "r²SCAN+rVV10": 0.172, "RPBE": 0.167}, {"member": "Pd", "note": "Its own record lists a doubt.", "PBEsol": 0.616, "r²SCAN+rVV10": 0.538, "RPBE": 0.585}, {"member": "Sn", "note": "Its own record lists a doubt.", "PBEsol": 0.734, "r²SCAN+rVV10": 0.649, "RPBE": 0.642}, {"member": "Sb", "note": "Its own record lists a doubt.", "PBEsol": 0.534, "r²SCAN+rVV10": 0.457, "RPBE": 0.43}, {"member": "Hf", "note": "Its own record lists a doubt.", "PBEsol": 0.239, "r²SCAN+rVV10": 0.171, "RPBE": 0.106}, {"member": "Ta", "note": "Its own record lists a doubt.", "PBEsol": -0.303, "r²SCAN+rVV10": -0.385, "RPBE": -0.413}, {"member": "W", "note": "Its own record lists a doubt, and the adatom is only metastable on the surface.", "PBEsol": -0.825, "r²SCAN+rVV10": -0.927, "RPBE": -0.915}, {"member": "Ir", "note": "Its own record lists a doubt.", "PBEsol": -0.231, "r²SCAN+rVV10": -0.204, "RPBE": -0.21}, {"member": "Pt", "note": "Its own record lists a doubt.", "PBEsol": 0.225, "r²SCAN+rVV10": 0.163, "RPBE": 0.235}, {"member": "Bi", "note": "Its own record lists a doubt.", "PBEsol": 0.778, "r²SCAN+rVV10": 0.699, "RPBE": 0.651}]}]}